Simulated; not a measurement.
{"formula": "Na8EuSn6", "space_group": "P2_1/m", "property": "Bader charges", "method": {"name": "r²SCAN, with Bader's analysis of the density", "program": "our DFT code", "known_error": "In our tests on over 100 crystals, our DFT code's and VASP's mean charges of an element differed by 0.01 e in the median, and by about 0.3 e at most, in perchlorates, where our DFT code's match a calculation with all the electrons."}, "notes": ["Sites are numbered by element in the order of the structure's list, and are given only where an element's atoms differ by 0.05 e or more.", "A Bader charge is not an oxidation state: in a salt it's usually smaller, and in an alloy it also counts how the atoms share the space.", "Our own script averages the atoms' charges, and gives any maximum of the density on a bond between two like atoms of a non-metal or metalloid to those atoms.", "Electrons between the atoms, as in an electride, count as an atom's unless the density has a maximum there.", "The values leave out spin–orbit coupling.", "The remaining notes are on the crystal's structure and ground state.", "r²SCAN puts Eu's filled 4f levels too high, which narrows the gap of a compound of divalent Eu or closes it, and its volume can be 5% too small.", "r²SCAN can choose the wrong magnetic order in a metal."], "caution": "The crystal's structure or ground state is in some doubt; see the notes after the results.", "values": {"mean_charges_e": {"Na": 0.78, "Eu": 1.24, "Sn": -1.24}, "charges_of_unlike_sites_e": {"Sn1": -1.2, "Sn2": -1.24, "Sn3": -1.17, "Sn4": -1.22, "Sn5": -1.08, "Sn6": -1.52}, "mean_basin_volumes_Å3": {"Na": 12.7, "Eu": 23.6, "Sn": 57.2}}, "structure": {"cell": {"a": 12.779, "b": 5.075, "c": 15.936, "beta": 114.36}, "sites": [["Na", "2e", 0.0911, 0.25, 0.2302], ["Na", "2e", 0.114, 0.25, 0.9849], ["Na", "2e", 0.213, 0.25, 0.6211], ["Na", "2e", 0.3948, 0.25, 0.4359], ["Na", "2e", 0.4168, 0.25, 0], ["Na", "2e", 0.6771, 0.25, 0.4411], ["Na", "2e", 0.7116, 0.25, 0.191], ["Na", "2e", 0.929, 0.25, 0.6231], ["Eu", "2e", 0.3676, 0.25, 0.2051], ["Sn", "2e", 0.4644, 0.25, 0.8221], ["Sn", "2e", 0.4806, 0.25, 0.6479], ["Sn", "2e", 0.6998, 0.25, 0.9652], ["Sn", "2e", 0.7183, 0.25, 0.6783], ["Sn", "2e", 0.849, 0.25, 0.8712], ["Sn", "2e", 0.9505, 0.25, 0.434]], "relaxed_in": "r²SCAN", "starting_structure": "a calculated one from the Open Quantum Materials Database"}, "ground_state": {"method": "r²SCAN", "program": "our DFT code", "energy_above_hull_meV_per_atom": 9, "magnetic_order": "antiferromagnetic"}, "notes_on_the_results": {"notes": ["The remaining notes are on the crystal's structure and ground state.", "The crystal's relaxation moved far from the starting structure.", "Spin–orbit coupling takes the ground state's density of states at the Fermi level from 0.17 to 0.30 per eV per atom."]}, "run_times": {"this_property": ["Our DFT code, r²SCAN single point with Bader charges (60 atoms, 54 k-points, spin-polarised): 10 min on 32 vCPUs (AMD EPYC)."]}}